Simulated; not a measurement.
{"formula": "InSCl", "space_group": "P2_1/c", "property": "band gap under pressure", "method": {"name": "r²SCAN+rVV10, from cells of slightly less and more volume with the shape and atoms relaxed, at 0 K", "program": "dft", "known_error": "In our tests of r²SCAN on nine mostly stiff crystals without moments, the gap's dE/d ln V was on average 1.0 eV from the measured one and its dE/dP 7 meV per GPa, though a soft crystal's error per GPa can be many times that."}, "notes": ["Its molecules, chains or layers are only weakly bound to one another, so the modulus, and any slope per GPa, is rough.", "The remaining notes are on the crystal's structure and ground state.", "The gap in r²SCAN+rVV10 is typically 20 to 30% too narrow, by our tests."], "caution": "Some of these results are doubtful; see the notes after them.", "values": {"gap_slope_with_pressure_meV_per_GPa": -10.4, "gap_slope_with_log_volume_eV": 0.23, "least_direct_gap_slope_with_log_volume_eV": 0.23, "hydrostatic_bulk_modulus_GPa": 21.9}, "structure": {"cell": {"a": 6.441, "b": 7.345, "c": 6.714, "beta": 112.4}, "sites": [["In", "4e", -0.0274, 0.1265, 0.2681], ["S", "4e", 0.2346, 0.622, 0.9741], ["Cl", "4e", 0.256, 0.1225, 0.0156]], "relaxed_in": "r²SCAN+rVV10", "starting_structure": "a calculated one, made by putting other elements into a structure from the Materials Project or the Crystallography Open Database and relaxing it with the learned potential PET-OMat"}, "ground_state": {"method": "r²SCAN+rVV10", "program": "dft", "energy_above_hull_meV_per_atom": 0, "band_gap_eV": 2.84, "magnetic_order": "none"}, "notes_on_the_results": {"notes": ["With 2% less and more volume (steps of 0.02 in ln V), and the shape and atoms relaxed, the pressure changes by +0.49 and −0.39 GPa, which is a bulk modulus of 21.9 GPa. Each 1% of volume changes a by 0.70%, b by 0.07% and c by 0.20%, and the angles too.", "The r²SCAN+rVV10 gap changes by −4 meV when squeezed and by +5 meV when stretched, so dE/d ln V is 0.23 eV and dE/dP is −10.4 meV per GPa.", "The gap stays direct, so the least direct gap has nearly the same slope.", "A slope of under 1 eV in the volume is within the method's error, so even its sign is unsure.", "The remaining notes are on the crystal's structure and ground state.", "The crystal's relaxation moved far from the starting structure.", "Learned potentials relaxed some other structures of this formula and put them higher, and DFT didn't calculate them, so one may still be lower."]}, "run_times": {"this_property": ["r²SCAN+rVV10 relaxation in a fixed cell, 9 runs (12 atoms, 150 k-points): from 9 s (1 step) to 26 s (5 steps) on 16 vCPUs (Intel Xeon), summing to 2.5 min.", "r²SCAN+rVV10 single point with band energies, 3 runs (12 atoms): from 6 s (45 k-points, bands at 54 k-points) to 7 s (36 k-points, bands at 54 k-points) on 16 vCPUs (Intel Xeon), summing to 20 s.", "Together these used 45 vCPU-minutes."]}}